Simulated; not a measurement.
{"formula": "Rh2TiSb", "space_group": "I4/mmm", "property": "optical response and colour of a metal", "method": {"name": "r²SCAN", "program": "dft", "known_error": "In our tests on 21 metals, its reflectance near 633 nm missed the measured one by 4 percentage points in the median, but by 19 to 28 in copper, TiN and AuAl₂, and in an earlier test by 38 in VN."}, "notes": ["The spectrum is that of independent particles, without local fields or spin–orbit coupling. The free electrons' damping isn't calculated, but taken as 0.1 eV. The transitions between bands are smeared by 0.1 eV, and their lifetimes, which would smooth peaks and dips, are left out.", "A reflectance is a flat surface's at normal incidence, and the colour is that of its mirror reflection in daylight. They and ε are means over polarisations. The film is free-standing and has that mean ε, and the sunlight is AM1.5G. The sphere is far smaller than the wavelength, and a value for a range is a mean over photon energy.", "These are the figures of the magnetic order that is given, and can change much with that order. The plasma energy and colour can be far off if the moments are false.", "The lowest plasmon is taken as the first energy at which ε₁ rises through zero with an ε₂ under 2, or under 5 if that zero is sharp. The strongest peak of energy loss can lie far higher. Over 8 eV ε₁ often grazes zero, so the plasmon can be many eV wide, and another zero could have counted. Its energy hasn't been tested against measurement."], "caution": "The crystal's structure or ground state is in some doubt; see the notes after the results.", "values": {"unscreened_plasma_energy_of_free_electrons_eV": 3.05, "least_unscreened_plasma_energy_over_polarisations_eV": 2.77, "polarisation_of_plasmon_and_onset": "along c", "lowest_plasmon_eV": 21.78, "interband_onset_eV": null, "reflectance_percent": {"450 nm": 52, "550 nm": 52, "633 nm": 53, "650 nm": 53}, "permittivity_at_633_nm": {"ε1": 9.9, "ε2": 23}, "interband_ε2": {"0.5 eV": 33, "0.75 eV": 31, "1 eV": 27, "1.25 eV": 21, "1.5 eV": 24, "2 eV": 23, "3 eV": 24, "5 eV": 8.0}, "colour_CIELAB": {"L*": 77, "a*": 1, "b*": 0, "C*": 1}, "sunlight_absorbed_by_an_opaque_piece_percent": 47, "daylight_through_a_10_nm_film_percent": 19, "width_of_hyperbolic_range_eV": 0.0, "absorption_of_a_small_sphere_in_water_um2_per_um3": {"400 to 700 nm": 9.2, "700 to 1350 nm": 4.2}, "mean_interband_ε2_from_800_to_2500_nm": 26}, "structure": {"cell": {"a": 4.04, "c": 7.632}, "sites": [["Rh", "4d", 0, 0.5, 0.25], ["Ti", "2a", 0, 0, 0], ["Sb", "2b", 0, 0, 0.5]], "relaxed_in": "r²SCAN", "starting_structure": "a calculated one from the Alexandria database"}, "ground_state": {"method": "r²SCAN", "program": "dft", "energy_above_hull_meV_per_atom": 122, "magnetic_order": "antiferromagnetic", "kind_of_order_is_decided_in_this_method": false}, "notes_on_the_results": {"notes": ["The free electrons' plasma energy is 3.05 eV (2.8 across c and 3.5 along c). The plasmon is given for light polarised along c, where the crystal conducts best. That polarisation's ε₁ first rises through zero at 0.69 eV, but with an ε₂ of 36 that is too damped to count as a plasmon. The lowest zero that is sharp, or has little loss, is the plasmon at 21.78 eV.", "For light polarised along c, the ε₂ of the transitions between bands is already over 1 at 0.3 eV, the lowest energy that is looked at, so no onset is given. A clear window, in which it stays under 1 just above the plasmon, is looked for only where the plasmon lies under 5 eV.", "At 633 nm, by axis, ε is 15 + 22i across c and −0.43 + 27i along c. Depending on the polarisation, it reflects 50% across c and 59% along c, a contrast of 9 points.", "Between 0.5 and 5 eV, a small sphere of it in water absorbs with its most prominent peak at 1.28 eV, where its cross-section for each volume is 4.8 μm² per μm³ and ε is 7.3 + 16i for the polarisation that absorbs most. By 5 eV that cross-section has risen further, to 64. The sphere's plasmon needs ε₁ near −3.5 and a small ε₂.", "From 3.06 eV to 3.43 eV, ε₁ is negative for one polarisation and positive for another, and that is the widest of several such stretches. But to count as hyperbolic it has to be larger in size than ε₂ in both, and no such range is 0.05 eV wide. Within that stretch it comes nearest at 3.32 eV, where ε is −3.0 + 19i across c and 4.7 + 29i along c.", "The remaining notes are on the crystal's structure and ground state.", "The magnetic order is undecided, since the lowest states are too close to rank with confidence. Only some starts reach its moments, and DFT often gives such a metal moments that the real one lacks, so this one's may not be real."]}, "run_times": {"this_property": ["r²SCAN single point with independent-particle optics (8 atoms, 1,728 k-points, 131 bands, k·p interpolation between the k-points, spin-polarised): 3.4 min on 16 vCPUs (Intel Xeon)."]}}